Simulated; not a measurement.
{"formula": "Ag2NiTi2Se6", "space_group": "P-31m", "property": "magnetic ground state among collinear orders", "method": {"name": "r²SCAN", "program": "dft", "known_error": "On insulators without a U in our tests, it told rightly whether a magnet has a net moment or is an antiferromagnet in 124 of 135, missed measured ordered moments by 0.4 μB on average, and gave an order to 9 of 22 that really have none. Its competing phases and elements may have used any of our builds. Put on one zero, their energies agreed within 0.13 meV per atom in nine of ten, but about one magnetic run in fifty ended in another state."}, "notes": ["The moments are spins alone, and a site's is that within a sphere whose radius is about 0.4 of its atom's shortest bond.", "r²SCAN's large moments can open a gap in a chalcogenide or pnictide of Fe, Co or Ni that is really a metal, as FeSe is, though a real gap may also be over twice as wide."], "caution": "Some of these results are doubtful; see the notes after them.", "values": {"magnetic_order": "antiferromagnetic", "kind_of_order_is_decided_in_this_method": true, "net_moment_μB_per_formula_unit": 0.0, "site_moments_μB": {"Ni": [1.26, -1.26], "Ti": [0.11, -0.11], "Se": [0.04, -0.04]}, "list_of_orders": [{"order": "the ground state's order (spins opposed in none of the Ni–Ni pairs at 6.36 Å and all at 6.58 Å)", "energy_meV_per_magnetic_atom": -6.5}, {"order": "parallel spins", "energy_meV_per_magnetic_atom": 0}, {"order": "spins opposed in 2/3 of the Ni–Ni pairs at 6.36 Å and none at 6.58 Å", "energy_meV_per_magnetic_atom": 2.4}, {"order": "spins opposed in 2/3 of the Ni–Ni pairs at 6.36 Å and all at 6.58 Å", "energy_meV_per_magnetic_atom": 4.7}]}, "structure": {"cell": {"a": 6.362, "c": 6.576}, "sites": [["Ag", "2c", "1/3", "2/3", 0], ["Ni", "1b", 0, 0, 0.5], ["Ti", "2d", "1/3", "2/3", 0.5], ["Se", "6k", 0.3259, 0, 0.2807]], "relaxed_in": "r²SCAN", "starting_structure": "a calculated one from the Alexandria database"}, "ground_state": {"method": "r²SCAN", "program": "dft", "energy_above_hull_meV_per_atom": 52}, "notes_on_the_results": {"notes": ["By their coarse meshes of k-points, the list's energies can be several meV off.", "Spins are parallel out to 6.36 Å, and opposed in all of the Ni–Ni pairs at 6.58 Å and in all at 9.15 Å. The spins form alternating (001) layers, 6.6 Å apart. With its spins parallel, the net moment is 2.00 μB per formula unit, which counts the spin outside the spheres too.", "This is the lowest state found from five collinear starts. The list's distances and energies, per Ni, are from rougher runs with fewer k-points, on the structure relaxed from parallel spins. With the full k-points, and relaxed only where that promised a gain, this state lies 6.3 meV per Ni below parallel spins. Relaxing this order promised next to no gain, so its structure is the one to which the parallel start relaxed. The list leaves out the state without moments, which lies at +535."]}}